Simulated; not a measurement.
{"formula": "Ti2InC", "space_group": "P6_3/mmc", "property": "the optical frequencies, with the atoms that move in each", "method": {"name": "lattice dynamics at Γ, starting from the crystal as relaxed in AM05", "program": "VASP 6.6.1", "run_in": "AM05", "as_run": ["VASP calculated the vibrations at Γ from displacements in AM05, for the relaxed crystal."], "in_general": "The harmonic frequencies at the zone centre of the primitive cell are calculated in the ground state's own method and magnetic order, for a metal or an insulator. They leave out the longitudinal shift, anharmonicity and the rest of the zone, so they can't show that a crystal is stable. Against 15 or more crystals' measurements, r²SCAN's and HSE06's highest frequency was typically 2 or 3% off, more if soft. Our DFT code gives the force constants, or VASP the forces on displaced atoms, from which our own scripts take them. The scripts impose the crystal's symmetry and the acoustic sum rule, and find the modes."}, "notes": ["VASP calculated the vibrations at Γ from displacements in AM05, for the relaxed crystal."], "structure": {"cell": {"a": 3.104, "c": 14.039}, "sites": [["Ti", "4f", "1/3", "2/3", 0.5786], ["In", "2c", "1/3", "2/3", 0.25], ["C", "2a", 0, 0, 0]], "relaxed_in": "AM05", "starting_structure": "a calculated one from the Materials Project"}, "values": {"lowest_optical_vibration_at_Γ_in_cm⁻¹": 68, "highest_vibration_at_Γ_without_the_longitudinal_shift_in_cm⁻¹": 653}, "notes_on_the_results": {"notes": ["Optical vibrations at Γ in cm⁻¹, each with the element that has the largest share of its kinetic energy: 68 (×2, 100% In), 87 (×2, 89% Ti), 100 (×2, 48% In), 128 (98% In), 147 (89% Ti), 197 (48% In), 268 (×2, 100% Ti), 272 (×2, 100% Ti), 374 (100% Ti), 381 (98% Ti), 599 (89% C), 608 (89% C), 651 (×2, 89% C), 653 (×2, 89% C).", "Each element's frequency in cm⁻¹, if one of its atoms moved in every primitive cell, all in step, with the other atoms held, as a root mean square over sites and directions: Ti 273, In 98 and C 602. That leaves out the forces between an atom and its own copies, the nearest 3.1 Å away, so an atom that moved alone could be far faster. The root mean square of all the frequencies at Γ, with the three acoustic ones as zero, is 361 cm⁻¹."]}, "run_times": {"this_calculation": ["VASP, AM05 forces in one displaced cell for Γ phonons, 5 runs (8 atoms, 1,024 k-points): 2.8 to 5.3 min each on 16 vCPUs, summing to 23 min."]}}